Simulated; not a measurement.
{"formula": "SrRh2B2", "space_group": "I4/mmm", "property": "relaxed structure and formation energy", "method": {"name": "r²SCAN", "program": "dft", "known_error": "On alloys and other crystals with few anions or none in our tests, it missed measured formation enthalpies by 0.05 eV per atom and volumes by 1.5% on average. Its competing phases and elements may have used any of our builds. Put on one zero, their energies agreed within 0.13 meV per atom in nine of ten, but about one magnetic run in fifty ended in another state."}, "notes": ["A learned potential took the relaxation's first steps, and DFT finished it. No distortion of lower symmetry was looked for, except any that an order of spins or orbitals brings, so the crystal may be unstable against one.", "The hull is built from a list of measured and predicted phases of these elements, in the same method. Most of those were relaxed by a learned potential and then loosely by DFT, which in a few left the potential's cell as it was.", "In our tests the cohesive energies of 22 transition metals missed by 0.4 eV per atom on average, and a compound carries its elements' errors in proportion.", "The states at the Fermi level are averaged over about 0.1 eV.", "The formation energy is relative to fcc Sr (ferromagnetic in r²SCAN, unlike the real metal; the moments lower that metal by about 8 meV per Sr atom), fcc Rh and α-rhombohedral B."], "values": {"formation_energy_eV_per_atom": -0.615, "energy_above_hull_meV_per_atom": 32, "cohesive_energy_eV_per_atom": 5.63, "band_gap_eV": 0.0, "states_at_fermi_level_per_eV_per_atom": 0.13, "unenhanced_sommerfeld_coefficient_mJ_per_K2_per_mol_of_atoms": 0.3, "density_g_per_cm3": 6.53, "volume_Å3_per_atom": 16.02, "magnetic_order": "none", "dimensions_of_bonding": 3, "is_polar": false, "nearest_neighbours_Å": {"Rh–B": 2.1, "Sr–Rh": 3.29}, "neighbours": {"Sr": "8 Rh at 3.29 Å, 10 B (8 at 3.32 and 2 at 3.44 Å) and 4 Sr at 3.89 Å", "Rh": "4 B at 2.10 Å, 4 Rh at 2.75 Å and 4 Sr at 3.29 Å", "B": "4 Rh at 2.10 Å and 5 Sr (4 at 3.32 and 1 at 3.44 Å)"}, "lowest_mixture_of_other_formulas": [{"formula": "Sr2Rh5B4", "space_group": "Fmmm", "share_of_atoms": 0.87, "formation_energy_eV_per_atom": -0.634, "structure_is_from": "the Materials Project"}, {"formula": "SrB6", "space_group": "Pm-3m", "share_of_atoms": 0.098, "formation_energy_eV_per_atom": -0.527, "structure_is_from": "the Materials Project"}, {"formula": "Sr6Rh", "space_group": "Pnma", "share_of_atoms": 0.033, "formation_energy_eV_per_atom": -0.149, "structure_is_from": "Alexandria"}], "energy_above_that_mixture_meV_per_atom": -6}, "measured": ["Measured on SrB2Rh2 (Fddd): volume 15.02 Å³/atom (diffraction)."], "structure": {"cell": {"a": 3.889, "c": 10.594}, "sites": [["Sr", "2a", 0, 0, 0], ["Rh", "4d", 0, 0.5, 0.25], ["B", "4e", 0, 0, 0.3251]], "relaxed_in": "r²SCAN", "before_relaxation": {"source": "a calculated one from the Alexandria database", "space_group": "I4/mmm", "cell": {"a": 3.91, "c": 10.625}, "sites": [["Sr", "2a", 0, 0, 0], ["Rh", "4d", 0, 0.5, 0.25], ["B", "4e", 0, 0, 0.3265]]}}, "notes_on_the_results": {"notes": ["The crystal lies 32 meV per atom above another structure of this formula, a measured one (COD 7209441) in space group Fddd. That structure has a formation energy of −0.646 eV per atom and 15.1 Å³ per atom, and is listed with 10 atoms in its primitive cell. On its own mesh of k-points, that structure's gap is zero in r²SCAN.", "The relaxed crystal is itself among the listed phases, one built by analogy with a form of BaRh₂B₂.", "No lower state came from starting with parallel spins.", "Its electrons could fill whole bands, but these overlap the next by at least 0.71 eV."]}, "run_times": {"relaxation_and_ground_state": ["The learned potential PET-MAD, first guess at the structure, which DFT may not use (5 atoms): 12 s on 4 vCPUs (AMD EPYC).", "r²SCAN single point, 5 runs (5 atoms): from 5 s (147 k-points, spin-polarised) to 8 s (1,125 k-points) on 4 vCPUs (AMD EPYC), summing to 32 s.", "r²SCAN relaxation, 2 runs (5 atoms): 9 s (512 k-points, 5 steps) and 9 s (1,125 k-points, 4 steps) on 4 vCPUs (AMD EPYC).", "r²SCAN single point with band energies (5 atoms, 576 k-points, bands at 284 k-points): 12 s on 4 vCPUs (AMD EPYC).", "Together these used 4.9 vCPU-minutes."]}}